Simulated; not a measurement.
{"formula": "Ba2MgAsP", "space_group": "Cmc2_1", "property": "piezoelectric response", "method": {"name": "r²SCAN+rVV10, from the Berry phases and stresses of strained cells, the Born charges and the vibrations at Γ, at 0 K, with the response to a field in r²SCAN", "program": "dft", "known_error": "In our tests of r²SCAN on three crystals like wurtzite, d₃₃ was 2 to 20% from the measured one, and a soft crystal's coefficients, or those whose electrons' and atoms' parts largely cancel, can be much further off."}, "notes": ["The coefficients are the independent ones of one domain, in Voigt's notation, with x along a and y in the plane of a and b. e is for a held strain, and d for a free crystal. Both change sign in the inverted crystal."], "caution": "The crystal's structure or ground state is in some doubt; see the notes after the results.", "values": {"largest_longitudinal_e_C_per_m2": 0.36, "largest_longitudinal_d_pC_per_N": 9.4, "largest_shear_d_pC_per_N": 18.8, "size_of_hydrostatic_d_pC_per_N": 0.2, "largest_longitudinal_g_mV_m_per_N": 64.4, "largest_thickness_coupling_k2_percent": 1.4, "largest_shear_thickness_coupling_k2_percent": 4.7, "largest_clamped_film_e31f_C_per_m2": 0.51, "largest_harvesting_figure_GPa": 1.9, "e_C_per_m2": {"e15": -0.02, "e24": -0.38, "e31": 0.09, "e32": -0.32, "e33": 0.32}, "d_pC_per_N": {"d15": -0.5, "d24": -18.3, "d31": 0.8, "d32": -9.8, "d33": 9.2}, "elastic_constants_GPa": {"C11": 81.9, "C12": 22.5, "C13": 26.5, "C22": 62.2, "C23": 29.5, "C33": 64.3, "C44": 20.7, "C55": 32.8, "C66": 30.4}}, "structure": {"cell": {"a": 4.509, "b": 17.039, "c": 8.137}, "sites": [["Ba", "4a", 0, 0.0446, 0], ["Ba", "4a", 0, 0.2064, 0.3359], ["Mg", "4a", 0, 0.4058, 0.1432], ["As", "4a", 0, 0.4427, 0.8047], ["P", "4a", 0, 0.1666, 0.7128]], "relaxed_in": "r²SCAN+rVV10", "starting_structure": "a calculated one from the Open Quantum Materials Database"}, "ground_state": {"method": "r²SCAN+rVV10", "program": "dft", "energy_above_hull_meV_per_atom": 1, "magnetic_order": "none"}, "notes_on_the_results": {"notes": ["The longitudinal e is largest in size along (x, y, z) = (0.00, 0.86, 0.51), at −0.36 C/m². Of that, +0.05 comes from the electrons with the atoms held, and −0.41 from the atoms' shifts.", "A plate's most nearly longitudinal thickness vibration has a coupling k² of up to 1.4%, with the plate's normal along (x, y, z) = (0.00, 0.87, 0.48). Along it, the static permittivity with the cell held is 15.7, and the stiffness against stretching is 65 GPa. A shear thickness vibration's k² is up to 4.7%, with the normal along b. Its motion is along (x, y, z) = (0.00, 0.00, 1.00), with an e of 0.38 C/m² in size and a stiffness at zero field of 20.7 GPa. The static permittivity along that normal is 15.7.", "In a film that its substrate holds in the plane, the transverse coefficient e₃₁,f, which is the charge on its faces for a stretch in the plane, is up to 0.51 C/m² in size, with the film's normal along (x, y, z) = (0.00, 0.85, 0.52). With that normal, e₃₁,f is +0.51 C/m² for a stretch along (x, y, z) = (0.00, −0.52, 0.85), against +0.17 for one across that. Of the +0.51, −0.05 comes from the electrons with the atoms held, and +0.56 from the atoms' shifts. The harvesting figure e₃₁,f²/ε is up to 1.9 GPa, with the normal along (x, y, z) = (0.00, 0.85, 0.52), where the film's relative permittivity is 15.9.", "In size, the largest longitudinal d is 9.4 pC/N, along (x, y, z) = (0.00, 0.87, 0.50). The largest voltage coefficient g of a plate with electrodes on its faces, which is d over the free crystal's permittivity, both along its normal, is 64.4 mV m/N, along c. The largest shear coefficient of any cut is 18.8 pC/N in size, with the field along (x, y, z) = (0.00, 0.50, 0.87), and the shear in a plane that contains the field. The hydrostatic coefficient, which is the polarisation that an equal pressure on all sides gives, is 0.2 pC/N in size. For a field along the polar axis, in whichever sense gives the larger result, the least of the three principal strain coefficients is −9.2 pC/N.", "The remaining notes are on the crystal's structure and ground state.", "At its size, the gap in r²SCAN+rVV10 is typically 20 to 40% too narrow, by our tests, and can be under half the real one."]}, "run_times": {"this_property": ["r²SCAN+rVV10 finite-difference Γ-point phonons with their ground state (10 atoms, 80 k-points): 1.8 min on 16 vCPUs (AMD EPYC).", "r²SCAN DFPT permittivity and Born charges with their ground state (10 atoms, 80 k-points, further k-points of its own for the field's response): 49 s on 16 vCPUs (AMD EPYC).", "r²SCAN+rVV10 single point with Berry-phase polarisation, 7 runs (10 atoms, 256 k-points): 12 to 21 s each on 16 vCPUs, summing to 1.9 min.", "Together these used 72 vCPU-minutes."]}}